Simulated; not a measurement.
{"property": "adsorption energy", "adsorbate": "H", "adsorbate_name": "hydrogen atom", "adsorbate_formula": "H", "surface": "a free monolayer of WS₂", "series": ["Adsorption of single atoms on a free monolayer of WS₂, changing the element", "Adsorption of H on layered materials, changing the material"], "definition": "The energy of the slab with one adsorbate, less those of the relaxed clean slab and the free adsorbate, so that a negative one means binding. It has no zero-point, thermal or spin–orbit term.", "method": "Plane-wave PAW DFT, with a dipole correction and Gaussian smearing of 0.01 eV, extrapolated to none. r²SCAN+rVV10 relaxed the slabs at a cutoff of 570 eV with a shifted 2×2 mesh. rev-vdW-DF2, RPBE-D3, HSE06-D3 and ωB97M-V are self-consistent single points on those structures, at 510 eV (570 for ωB97M-V). D3 is the dftd3 library's, with zero damping for RPBE and Becke–Johnson damping for HSE06. The free adsorbate is in a box, at Γ. The DFT code's cutoffs are the middle of a smooth edge, and its single points have its search for lower electronic states. Its runs with the adsorbate are spin-polarised, with the total moment held.", "slab": "The sheet has the bulk crystal's lattice, and one atom is held so that it can't drift. Its cell has 32 S and 16 W, and one adsorbate on one side, which is 0.72 per nm².", "search": "The learned potential PET-MAD with D3 proposed poses from 64 starts and 8 further moves. DFT took a few steps in 5 trials, and went on to relax 3. The search didn't look for reactions with the surface or for sites beneath it, which may lie lower. Starts were put in contact, so a barrier may lie between the gas and a structure here.", "known_errors": "Against 9 measured energies of hydrocarbons, N₂ and CO on graphite or graphene, r²SCAN+rVV10 passed our check. It missed them by 0.01 eV on average (3% of their mean), and changes between like cases by 0.02 eV (7%). The other methods' errors in the energies were 6% in rev-vdW-DF2 and 6% in RPBE-D3. None of those adsorbates was a radical or a reactive fragment, so this case counts as unchecked. In 76 adsorptions of molecules on silicon and, less often, its oxide and nitride, mostly weak ones, the mean differences from our values corrected to CCSD(T) were 8% (0.05 eV) for r²SCAN+rVV10, 10% for rev-vdW-DF2, 12% for ωB97M-V, 15% for RPBE-D3 and 17% for HSE06-D3. In 70 random cases, two searches that were at least as thorough as this one differed by over 0.05 eV in five (by up to 1.2 eV, or about 50%), and in a sixth only one of them found a minimum with the molecule whole. So a lower structure is missed in a few per cent or more. In 25 cases, 1.3 to 2 times the area moved the energy by 0.02 eV on average (1%), and 0.19 at most. In 27 cases on nine crystalline faces, a slab half as thick again moved it by 0.01 eV on average (1%) and 0.08 at most, but on rutile TiO₂(110) the thickness moved it by up to 0.3 eV (12%).", "adsorption_energy_eV": {"r²SCAN+rVV10": -0.46, "rev-vdW-DF2": -0.54, "RPBE-D3": -0.45, "HSE06-D3": -0.41, "ωB97M-V": -0.37}, "agreement": "The 5 functionals agree on the sign. They span 0.17 eV, or 37% of r²SCAN+rVV10's value.", "the_same_from_half_of_H2_eV": {"r²SCAN+rVV10": 1.88, "rev-vdW-DF2": 1.89, "RPBE-D3": 1.84, "HSE06-D3": 1.86, "ωB97M-V": 1.99}, "in_r²SCAN+rVV10": {"geometry": {"about": "A bond here is a distance within 0.4 Å of the sum of two covalent radii, or 0.3 Å with H.", "binding": "It is bonded to 1 S of the surface.", "bonds_to_the_surface": {"adsorbate H to surface S (which had bonds to 3 W)": {"ang": [1.42], "bond_index_ICOBI": [0.71]}}, "height_of_its_lowest_H_over_the_outermost_S_ang": 1.12, "largest_move_in_the_slab_but_for_H_ang": {"S": 0.19}, "shortest_distance_to_its_periodic_images_ang": 12.68}, "parts_of_the_energy_eV": {"straining_the_slab": 0.31, "joining_the_two_in_those_shapes": -0.77}, "rVV10's_term_within_the_whole_eV": -0.03, "bader_charges_e": {"net_on_the_adsorbate's_atoms": 0.02, "at_its_closest_bonds_before_and_after": {"surface S (which had bonds to 3 W)": [-0.73, -0.52]}}, "shift_of_the_vacuum_level_on_adsorption_eV": -0.13, "moments_muB": {"free_adsorbate": 1.0, "clean_slab": 0.0, "slab_with_the_adsorbate": 1.0, "of_which_on_the_adsorbate_by_hirshfeld": 0.12, "largest_on_an_atom_of_the_slab": {"W": 0.46}}, "vibrations": {"about": "Harmonic and unscaled. The slab is fixed. Modes against the surface are rough, and those under 100 cm⁻¹ aren't listed.", "adsorbed_per_cm": [1898, 662, 589], "change_of_zero_point_energy_on_adsorption_eV": 0.2}, "other_relaxed_structures": [{"binding": "It is bonded to 3 W of the surface.", "closest_bonds": ["adsorbate H to surface W (which had bonds to 6 S), 1.89 Å", "adsorbate H to surface W (which had bonds to 6 S), 1.90 Å"], "energy_from_the_same_zero_eV": -0.33}, {"binding": "No atom of it is within bonding distance of the surface, and it has no ordinary hydrogen bond.", "energy_from_the_same_zero_eV": -0.1}], "structure": {"about": "In Å, from the slab's nearest atom, with z along the outward normal.", "cell_ang": [[12.682, 0.0, 0.0], [-6.341, 10.983, 0.0], [0.0, 0.0, 20.0]], "adsorbate": ["H -0.89 -0.51 0.98"], "nearest_atoms_of_the_slab": ["S 0.00 0.00 0.00", "S -1.51 -2.71 -0.13", "S -3.10 0.05 -0.14", "W 0.08 -1.78 -1.67", "W -1.50 0.96 -1.67", "S 1.69 -2.70 -0.13", "S -1.49 2.81 -0.13", "W -3.08 -1.78 -1.70", "W 1.72 0.99 -1.78", "S 3.26 0.07 -0.17"]}}, "orbital_levels_from_the_vacuum_eV": {"about": "A thin slab's edges differ from a thick crystal's, and may be those of either face. An empty level within 1.2 eV of the vacuum is left out.", "r²SCAN+rVV10": {"clean_slab_over_the_whole_zone": {"highest_filled": -5.95, "lowest_empty": -3.98}, "free_adsorbate": {"highest_filled": -7.98}, "clean_slab_on_the_mesh": {"highest_filled": -6.01, "lowest_empty": -3.9}, "with_the_adsorbate_on_the_mesh": {"highest_filled": -4.99, "lowest_empty": -4.2, "shares_of_those_on_the_adsorbate": [0.13, 0.11]}}, "HSE06": {"clean_slab_over_the_whole_zone": {"highest_filled": -6.12, "lowest_empty": -3.79}, "free_adsorbate": {"highest_filled": -8.71}, "clean_slab_on_the_mesh": {"highest_filled": -6.19, "lowest_empty": -3.69}, "with_the_adsorbate_on_the_mesh": {"highest_filled": -5.22, "lowest_empty": -3.94, "shares_of_those_on_the_adsorbate": [0.12, 0.12]}}}, "runs_below": "They are those on the slab with its adsorbate, and any that ran out of memory. The references' had like inputs, and are left out with their warnings. The first steps were stopped after six on purpose, which the DFT code can call a failure.", "run_times": ["search for poses with the learned potential PET-MAD-S 1.6.0 and D3 (49 atoms): 118 s on 16 vCPUs (Intel Xeon).", "r²SCAN+rVV10 first steps from several poses in the DFT code (49 atoms): 672 s on 8 vCPUs (AMD EPYC).", "r²SCAN+rVV10 relaxation, 3 runs (49 atoms): 52 to 222 s each on 8 vCPUs (AMD EPYC).", "r²SCAN+rVV10 forces at displaced structures, for vibrations, in the DFT code (49 atoms): 468 s on 8 vCPUs (AMD EPYC).", "r²SCAN+rVV10 single point, 3 runs (49 atoms): 224 to 430 s each on 8 vCPUs (AMD EPYC, Intel Xeon).", "rev-vdW-DF2 and RPBE single points (49 atoms): 356 s on 8 vCPUs (AMD EPYC).", "HSE06 single point (49 atoms): 25 s on one H200.", "ωB97M-V single point (49 atoms): 88 s on one H200."]}